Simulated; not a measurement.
{"property": "hyperfine couplings of a paramagnetic defect, as ESR and ENDOR would see them", "host": "hafnon, HfSiO₄", "formula": "HfSiO4", "defect": "F on a site of O next to a vacancy of Hf", "symbol": "F_O–v_Hf", "charge": 0, "spin_S": "1/2", "method": "Every coupling is calculated by DFT, and not measured, in the plane-wave PAW program VASP 6.6.1 (a patched build), with the tensors as in Szász, Hornos, Marsman and Gali (Phys. Rev. B 88, 075202). Each is under its method's name: the screened hybrid HSE06; DD-PBE0, an unscreened hybrid with a share of 1/ε∞ = 0.269 of exact exchange (with ε∞ from r²SCAN in our DFT code); the meta-GGA r²SCAN; or the GGA PBEsol. With less exact exchange a trapped carrier tends to spread further. The cell has 180 sites, on r²SCAN's lattice from our DFT code, with the Γ point alone, a cutoff of 400 eV and the PAW files F, Hf_sv, O and Si_GW. The starting structure and the spin came from an earlier search over sites, shapes and spins, in r²SCAN and HSE06 in our DFT code. HSE06 relaxed it at that spin, aiming at forces under 0.05 eV/Å. Each method was then made self-consistent at that one structure and spin, from HSE06's orbitals. The contact term includes VASP's perturbative term for the core's polarisation at F and O, which VASP finds with a GGA's potential in every method. It leaves out the frozen core's polarisation at Hf and Si. No quadrupole coupling is given for Hf, as the field gradient there depends too much on the PAW file or on spin–orbit coupling. The calculation is scalar-relativistic, with no spin–orbit coupling, and so has no g shift and no orbital term. It has no vibrations either. Nuclear spins, moments and abundances are from EasySpin's table, after Stone (IAEA INDC(NDS)-0658 and 0650).", "lab_check": "For nuclei other than transition-metal guests' own, the method passed its check against 73 measured couplings of 45 centres: HSE06's median error in a coupling's size was 7%, with 65 within 30%. DD-PBE0's was 7%, r²SCAN's 10% and PBEsol's 19%. HSE06's median error in 16 measured quadrupole couplings' sizes was 8%, and 58 of 71 centres had the point group of their source's model. Signs weren't checked, and many of the measured values were read from abstracts or from others' tables. Another 8 measured centres have no finished calculation.", "known_error": "In tests in HSE06 on a few centres, the largest coupling of the atom with the most spin changed by up to 7% in a cell twice as large (5 centres, in SiC, AlN, Si₃N₄ and HfO₂), by up to 3% with a higher cutoff and finer grids (9 centres), and by under 1% when relaxed further (10). In the first two of those tests, weaker couplings changed by up to 11% and 6%. All of those were at the Γ point. For five more centres in smaller cells of InGaZnO₄, In₂O₃ and ZnO, three of them at a mean-value point, the higher cutoff and finer grids changed none by over 4%. In narrower gaps the spin reaches further, and the errors are larger: for Se⁺ in Si, in PBEsol, 512 sites on a mesh changed the nearest Si's coupling by about 20%, and a weaker one by over a factor of two. Each PAW file was tested on a few small radicals or free ions, against all-electron X2C in PySCF in the same functional, with the coupling's operator by our own code. Each isotope below has VASP's error in a for the worst test with s-like spin, and for the worst with pure p or d spin, whose a comes from polarisation alone, where there was such a test. Those errors are percentages of the all-electron HSE06 value, and a positive one lies on the side away from zero. With p or d spin, much of r²SCAN's and PBEsol's difference from HSE06 in a is this error in the core's treatment, so b and the atoms' spins compare the functionals more fairly. The field gradients weren't tested in that way. Quadrupole couplings of B, Zn, Ga, Ge and In may be somewhat off. Searching 61 defects again, with three times the random moves, found a lower state at 7 of their 183 stable charges (4%).", "definitions": "Couplings are for H = S·A·I, with the state's whole spin S, and include the sign of the isotope's magnetic moment. The isotropic part a is the contact term. The axial part b is half of the dipolar principal value of largest size, so an axial tensor has a + 2b along its axis and a − b across it. At g = 2, 28.0 MHz splits a line by 1 mT. Vzz is the electric field gradient's principal value of largest size, and η is |Vxx − Vyy|/|Vzz|. In the methods other than HSE06, b and Vzz are from the principal values whose axes lie nearest to HSE06's. An atom's spin is the net spin, in electrons, of all the space that is nearer to it than to any other atom, so a vacancy's is shared among its neighbours. The parts by angular momentum are those within its PAW sphere, which misses much of a diffuse orbital and can take in some of a neighbour's. Places are in Å from the defect's middle. They and the axes are in the Cartesian frame of the primitive cell below. A small v is a vacancy.", "notes": ["In the search this charge was never the lowest, at any Fermi level in the gap, so it would be seen only out of equilibrium, as after light or irradiation."], "structure_in_HSE06": {"in_words": "One F lies on a 3-fold site of O, with 1 Si at 1.62 Å and 1 Hf at 2.46 Å. An 8-fold site of Hf is empty, 2.18 Å from the F. Of the host's other atoms, these have drawn together: O–O from 2.83 to 1.45 Å.", "atoms_as_element_x_y_z_spin": ["F -0.01 -1.05 -0.27 0.00", "Si 0.01 -2.32 -1.28 0.00", "O 1.55 1.44 1.28 0.00", "O -2.02 1.11 0.78 0.89", "O -0.03 3.25 -0.04 0.01", "O 0.62 2.09 2.19 0.00", "O 0.01 -3.45 -0.13 0.00", "O 1.33 1.04 -1.75 0.00", "Hf 0.01 -2.31 1.84 0.00", "O -1.33 1.02 -1.83 0.00", "O -0.06 -0.40 2.36 0.01", "O -1.21 -2.26 -2.33 0.00", "O 1.22 -2.26 -2.32 0.00", "O 2.05 -2.21 1.34 0.00", "O -2.04 -2.25 1.35 0.00", "Si 0.02 1.05 -2.67 0.00"]}, "spin_on_all_atoms_by_element": {"HSE06": {"F": 0.0, "Hf": -0.01, "O": 1.01, "Si": -0.01}, "DD-PBE0": {"F": 0.0, "Hf": -0.01, "O": 1.01, "Si": -0.01}, "r²SCAN": {"F": 0.0, "Hf": -0.01, "O": 1.02, "Si": -0.01}, "PBEsol": {"F": 0.0, "Hf": -0.01, "O": 1.02, "Si": -0.01}}, "isotopes": {"¹⁹F": {"I": "1/2", "γ/2π_MHz/T": 40.078, "natural_abundance_percent": 100.0, "tests_on_radicals": {"with s-like spin": {"all_electron_a_in_HSE06_MHz": 999, "VASP's_error_percent": {"HSE06": -1, "r²SCAN": 7, "PBEsol": 0}}, "with pure p spin": {"all_electron_a_in_HSE06_MHz": 153, "VASP's_error_percent": {"HSE06": 32, "r²SCAN": 205, "PBEsol": 59}}, "VASP's_error_in_b_in_HSE06_percent": 1}}, "¹⁷O": {"I": "5/2", "γ/2π_MHz/T": -5.774, "Q_barn": -0.0256, "natural_abundance_percent": 0.038, "tests_on_radicals": {"with s-like spin": {"all_electron_a_in_HSE06_MHz": -275, "VASP's_error_percent": {"HSE06": 3, "r²SCAN": 15, "PBEsol": 6}}, "with pure p spin": {"all_electron_a_in_HSE06_MHz": -58.8, "VASP's_error_percent": {"HSE06": 5, "r²SCAN": 69, "PBEsol": 19}}, "VASP's_error_in_b_in_HSE06_percent": 2}}, "²⁹Si": {"I": "1/2", "γ/2π_MHz/T": -8.465, "natural_abundance_percent": 4.6832, "tests_on_radicals": {"with s-like spin": {"all_electron_a_in_HSE06_MHz": -416, "VASP's_error_percent": {"HSE06": 1, "r²SCAN": -5, "PBEsol": 2}}, "with pure p spin": {"all_electron_a_in_HSE06_MHz": -145, "VASP's_error_percent": {"HSE06": 3, "r²SCAN": -15, "PBEsol": 8}}, "VASP's_error_in_b_in_HSE06_percent": -1}}, "¹⁷⁷Hf": {"I": "7/2", "γ/2π_MHz/T": 1.728, "Q_barn": 3.37, "natural_abundance_percent": 18.6, "tests_on_radicals": {"with pure d spin": "none", "with s-like spin": {"all_electron_a_in_HSE06_MHz": 511, "VASP's_error_percent": {"HSE06": 10, "r²SCAN": 10, "PBEsol": 12}}, "VASP's_error_in_b_in_HSE06_percent": -7}}}, "about_the_shells": "No symmetry was imposed on the runs. The approximate point group has those of the crystal's operations that keep the nearby atoms within 0.07 Å (0.2 Å in a flexible network, if its bonds match), and the main spins and their couplings within 15%, in HSE06 or on a mesh if one was run. Spins and tensors are averaged over it, since the supercell and its k-point often have less symmetry than the defect. Where they split like nuclei by more than that, the group found is too low. A shell is the nuclei of one element that lie about as far from the defect's middle and whose principal values match within about 5% of the largest, by symmetry or by chance. Its values are their mean, and its place, neighbours and axis are those of one of them. Only the defect's own atoms, those with the most spin and the most strongly coupled are given, and none that lies nearly as close to the defect's image in the next cell. The values are for one frozen structure, whose spin can be gathered on fewer atoms than ESR finds. A real centre that hops or tunnels between like distortions shows their average, and one on another of the host's sites may differ.", "approximate_point_group": "C1", "shells": [{"nucleus": "¹⁹F", "count": 1, "role": "the defect's own", "place_Å": "-0.01 -1.05 -0.27", "from_the_nearest_atom_with_the_most_spin_Å": 3.14, "neighbours": "1 Si at 1.62 Å and 1 Hf at 2.46 Å", "spin_on_each_atom": {"HSE06": 0.001, "DD-PBE0": 0.001, "r²SCAN": 0.0, "PBEsol": 0.0}, "isotropic_a_MHz": {"HSE06": -0.6, "DD-PBE0": -0.39, "r²SCAN": -1.83, "PBEsol": -2.7}, "core's_part_of_a_in_HSE06_MHz": -0.52, "axial_b_MHz": {"HSE06": 2.92, "DD-PBE0": 2.94, "r²SCAN": 2.71, "PBEsol": 1.88}, "principal_values_in_HSE06_MHz": [5.24, -3.56, -3.49], "axis_of_b_in_HSE06": "0.68 -0.66 -0.30"}, {"nucleus": "¹⁷O", "count": 1, "role": "the one with the most spin in HSE06", "place_Å": "-2.02 1.11 0.78", "neighbours": "1 Si at 1.69 Å and 1 Hf at 2.39 Å", "spin_on_each_atom": {"HSE06": 0.894, "DD-PBE0": 0.902, "r²SCAN": 0.821, "PBEsol": 0.631}, "spin_in_its_sphere_in_HSE06": {"s": 0.011, "p": 0.703}, "isotropic_a_MHz": {"HSE06": -40.0, "DD-PBE0": -41.3, "r²SCAN": -89.0, "PBEsol": -17.2}, "core's_part_of_a_in_HSE06_MHz": 111, "axial_b_MHz": {"HSE06": -131, "DD-PBE0": -133, "r²SCAN": -122, "PBEsol": -91.6}, "principal_values_in_HSE06_MHz": [-303, 93.2, 89.9], "axis_of_b_in_HSE06": "-0.12 0.99 -0.07", "quadrupole_coupling_eQVzz/h_MHz": {"HSE06": -14.9, "DD-PBE0": -15.0, "r²SCAN": -13.5, "PBEsol": -9.4}, "η_in_HSE06": 0.31}, {"nucleus": "²⁹Si", "count": 1, "place_Å": "-3.36 1.05 1.81", "from_the_nearest_atom_with_the_most_spin_Å": 1.69, "neighbours": "4 O at 1.60 to 1.69 Å", "spin_on_each_atom": {"HSE06": -0.005, "DD-PBE0": -0.004, "r²SCAN": -0.009, "PBEsol": -0.006}, "spin_in_its_sphere_in_HSE06": {"s": -0.004, "p": -0.009, "d": 0.002}, "isotropic_a_MHz": {"HSE06": 33.0, "DD-PBE0": 33.0, "r²SCAN": 34.3, "PBEsol": 28.3}, "axial_b_MHz": {"HSE06": -0.99, "DD-PBE0": -0.98, "r²SCAN": -0.86, "PBEsol": -0.68}, "principal_values_in_HSE06_MHz": [34.4, 33.6, 31.0], "axis_of_b_in_HSE06": "-0.61 -0.05 0.79"}, {"nucleus": "¹⁷O", "count": 1, "place_Å": "-3.26 3.10 -0.78", "from_the_nearest_atom_with_the_most_spin_Å": 2.82, "neighbours": "1 Si at 1.63 Å and 2 Hf at 2.11 to 2.28 Å", "spin_on_each_atom": {"HSE06": 0.021, "DD-PBE0": 0.02, "r²SCAN": 0.028, "PBEsol": 0.03}, "spin_in_its_sphere_in_HSE06": {"s": 0.001, "p": 0.019}, "isotropic_a_MHz": {"HSE06": -4.33, "DD-PBE0": -4.45, "r²SCAN": -5.31, "PBEsol": -2.89}, "core's_part_of_a_in_HSE06_MHz": 3.14, "axial_b_MHz": {"HSE06": -4.13, "DD-PBE0": -3.98, "r²SCAN": -5.18, "PBEsol": -5.04}, "principal_values_in_HSE06_MHz": [-12.6, -0.24, -0.14], "axis_of_b_in_HSE06": "-0.58 0.60 -0.54", "quadrupole_coupling_eQVzz/h_MHz": {"HSE06": 3.07, "DD-PBE0": 3.06, "r²SCAN": 2.81, "PBEsol": 2.6}, "η_in_HSE06": 0.86}, {"nucleus": "¹⁷⁷Hf", "count": 1, "place_Å": "-3.23 1.05 -1.28", "from_the_nearest_atom_with_the_most_spin_Å": 2.39, "neighbours": "8 O at 1.97 to 2.39 Å", "spin_on_each_atom": {"HSE06": -0.008, "DD-PBE0": -0.007, "r²SCAN": -0.008, "PBEsol": -0.008}, "spin_in_its_sphere_in_HSE06": {"p": -0.001, "d": -0.007}, "isotropic_a_MHz": {"HSE06": -10.8, "DD-PBE0": -10.8, "r²SCAN": -11.0, "PBEsol": -10.1}, "axial_b_MHz": {"HSE06": -0.44, "DD-PBE0": -0.44, "r²SCAN": -0.49, "PBEsol": -0.41}, "principal_values_in_HSE06_MHz": [-11.7, -10.6, -10.2], "axis_of_b_in_HSE06": "0.56 0.16 0.81"}, {"nucleus": "¹⁷O", "count": 1, "place_Å": "-3.26 -0.17 2.85", "from_the_nearest_atom_with_the_most_spin_Å": 2.73, "neighbours": "1 Si at 1.61 Å and 2 Hf at 2.13 to 2.27 Å", "spin_on_each_atom": {"HSE06": 0.023, "DD-PBE0": 0.022, "r²SCAN": 0.034, "PBEsol": 0.034}, "spin_in_its_sphere_in_HSE06": {"p": 0.022}, "isotropic_a_MHz": {"HSE06": -1.65, "DD-PBE0": -1.75, "r²SCAN": -3.08, "PBEsol": -0.27}, "core's_part_of_a_in_HSE06_MHz": 3.62, "axial_b_MHz": {"HSE06": -4.66, "DD-PBE0": -4.44, "r²SCAN": -6.25, "PBEsol": -5.71}, "principal_values_in_HSE06_MHz": [-11.0, 3.11, 2.92], "axis_of_b_in_HSE06": "0.72 0.08 -0.68", "quadrupole_coupling_eQVzz/h_MHz": {"HSE06": -2.78, "DD-PBE0": -2.8, "r²SCAN": -2.47, "PBEsol": -2.2}, "η_in_HSE06": 0.94}, {"nucleus": "¹⁷⁷Hf", "count": 1, "place_Å": "-3.27 1.06 4.76", "from_the_nearest_atom_with_the_most_spin_Å": 4.17, "neighbours": "8 O at 2.11 to 2.27 Å", "spin_on_each_atom": {"HSE06": 0.0, "DD-PBE0": 0.0, "r²SCAN": 0.0, "PBEsol": 0.0}, "isotropic_a_MHz": {"HSE06": -1.34, "DD-PBE0": -1.3, "r²SCAN": -1.43, "PBEsol": -1.5}, "axial_b_MHz": {"HSE06": 0.14, "DD-PBE0": 0.13, "r²SCAN": 0.16, "PBEsol": 0.18}, "principal_values_in_HSE06_MHz": [-1.53, -1.43, -1.06], "axis_of_b_in_HSE06": "-0.01 1.00 -0.02"}, {"nucleus": "¹⁷⁷Hf", "count": 1, "place_Å": "-6.58 1.07 0.27", "from_the_nearest_atom_with_the_most_spin_Å": 4.59, "neighbours": "8 O at 2.11 to 2.27 Å", "spin_on_each_atom": {"HSE06": -0.001, "DD-PBE0": -0.001, "r²SCAN": -0.001, "PBEsol": -0.001}, "spin_in_its_sphere_in_HSE06": {"d": -0.001}, "isotropic_a_MHz": {"HSE06": -1.36, "DD-PBE0": -1.34, "r²SCAN": -1.51, "PBEsol": -1.74}, "axial_b_MHz": {"HSE06": -0.05, "DD-PBE0": -0.05, "r²SCAN": -0.06, "PBEsol": -0.08}, "principal_values_in_HSE06_MHz": [-1.47, -1.34, -1.28], "axis_of_b_in_HSE06": "0.94 0.28 0.19"}], "agreement_between_methods": {"about": "Each is against HSE06. The overlap is 1 − Σ|s − s′|/Σ(|s| + |s′|) over all atoms, and is 1 where their spins are the same. The counts and the mean are over the shells above that have a principal value of 5 MHz or more in HSE06, and the mean is of the changes' sizes, in the principal value whose axis lies nearest to that of HSE06's largest. DD-PBE0 has nearly HSE06's share of exact exchange in this host, so their agreement is little test.", "DD-PBE0": {"overlap_of_the_atoms'_spins": 0.99, "shells_with_the_same_sign_of_a": "6 of 6", "same_strongest_shell": true, "mean_change_in_the_largest_principal_value_percent": 2}, "r²SCAN": {"overlap_of_the_atoms'_spins": 0.92, "shells_with_the_same_sign_of_a": "6 of 6", "same_strongest_shell": true, "mean_change_in_the_largest_principal_value_percent": 19}, "PBEsol": {"overlap_of_the_atoms'_spins": 0.74, "shells_with_the_same_sign_of_a": "6 of 6", "same_strongest_shell": true, "mean_change_in_the_largest_principal_value_percent": 24}}, "host_crystal": {"space_group": "I4_1/amd", "primitive_cell_Å": ["3.2906 3.2906 2.9854", "-3.2906 -3.2906 2.9854", "3.2906 -3.2906 -2.9854"], "supercell_matrix": [[3, 1, 1], [-1, 0, 2], [-2, -3, -2]], "nearest_image_Å": 13.7}, "run_times": ["a rough start in PBEsol or PBEsol+U, an HSE06 relaxation, and the couplings in HSE06 and then in the three other methods, in VASP (179 atoms): 13,166 s on 16 vCPUs (Intel Xeon)."]}